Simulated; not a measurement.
{"formula": "Ca2Au6In3", "space_group": "Cmmm", "property": "optical response and colour of a metal", "method": {"name": "r²SCAN", "program": "dft", "known_error": "In our tests on 21 metals, its reflectance near 633 nm missed the measured one by 4 percentage points in the median, but by 19 to 28 in copper, TiN and AuAl₂, and in an earlier test by 38 in VN."}, "notes": ["The spectrum is that of independent particles, without local fields or spin–orbit coupling. The free electrons' damping isn't calculated, but taken as 0.1 eV. The transitions between bands are smeared by 0.1 eV, and their lifetimes, which would smooth peaks and dips, are left out.", "A reflectance is a flat surface's at normal incidence, and the colour is that of its mirror reflection in daylight. They and ε are means over polarisations. The film is free-standing and has that mean ε, and the sunlight is AM1.5G. The sphere is far smaller than the wavelength, and a value for a range is a mean over photon energy.", "r²SCAN puts the filled d bands of Au too high, so any transitions from them begin too low, in a true metal by some tenths of an eV.", "The lowest plasmon is taken as the first energy at which ε₁ rises through zero with an ε₂ under 2, or under 5 if that zero is sharp. The strongest peak of energy loss can lie far higher. Over 8 eV ε₁ often grazes zero, so the plasmon can be many eV wide, and another zero could have counted. Its energy hasn't been tested against measurement."], "values": {"unscreened_plasma_energy_of_free_electrons_eV": 5.71, "least_unscreened_plasma_energy_over_polarisations_eV": 5.43, "polarisation_of_plasmon_and_onset": "none, as they are those of the mean ε", "lowest_plasmon_eV": 10.74, "interband_onset_eV": null, "reflectance_percent": {"450 nm": 70, "550 nm": 75, "633 nm": 76, "650 nm": 77}, "permittivity_at_633_nm": {"ε1": -18, "ε2": 14}, "interband_ε2": {"0.5 eV": 97, "0.75 eV": 53, "1 eV": 39, "1.25 eV": 30, "1.5 eV": 25, "2 eV": 13, "3 eV": 4.9, "5 eV": 4.4}, "plasmonic_quality_−ε1/ε2_at_633_nm": 1.3, "colour_CIELAB": {"L*": 89, "a*": -1, "b*": 4, "C*": 4}, "sunlight_absorbed_by_an_opaque_piece_percent": 24, "daylight_through_a_10_nm_film_percent": 29, "width_of_hyperbolic_range_eV": 0.0, "absorption_of_a_small_sphere_in_water_um2_per_um3": {"400 to 700 nm": 21, "700 to 1350 nm": 3.2}, "mean_interband_ε2_from_800_to_2500_nm": 43}, "structure": {"cell": {"a": 9.431, "b": 13.297, "c": 3.967}, "sites": [["Ca", "4g", 0.1981, 0, 0], ["Au", "4j", 0, 0.1095, 0.5], ["Au", "8q", 0.1971, 0.3445, 0.5], ["In", "2c", 0.5, 0, 0.5], ["In", "4i", 0, 0.2654, 0]], "relaxed_in": "r²SCAN", "starting_structure": "a calculated one from the Alexandria database"}, "ground_state": {"method": "r²SCAN", "program": "dft", "energy_above_hull_meV_per_atom": 109, "magnetic_order": "none"}, "notes_on_the_results": {"notes": ["The free electrons' plasma energy is 5.71 eV (5.7 along a, 5.9 along b and 5.4 along c). With the transitions between bands, the lowest plasmon lies at 10.74 eV, where the mean ε₁ rises through zero and ε₂, with the free electrons' part, is 1.3.", "The mean ε₂ of the transitions between bands is already over 1 at 0.3 eV, the lowest energy that is looked at, so no onset is given. A clear window, in which it stays under 1 just above the plasmon, is looked for only where the plasmon lies under 5 eV.", "At 633 nm, depending on the polarisation, it reflects 76% along a, 80% along b and 73% along c, a contrast of 7 points.", "The absorption of a small sphere of it in water has no strong, clear peak between 0.5 and 5 eV, but rises to 96 μm² per μm³ by 5 eV. The sphere's plasmon needs ε₁ near −3.5 and a small ε₂.", "From 7.72 eV to 8 eV, the highest that is looked at, ε₁ is negative for one polarisation and positive for another, and that is the widest of several such stretches. But to count as hyperbolic it has to be larger in size than ε₂ in both, and no such range is 0.05 eV wide. Within that stretch it comes nearest at 7.92 eV, where ε is −0.81 + 2.0i along a, −0.42 + 2.6i along b and 0.19 + 2.7i along c."]}, "run_times": {"this_property": ["r²SCAN single point with independent-particle optics (11 atoms, 288 k-points, 144-point k-mesh for the optics, 170 bands, k·p interpolation between the k-points): 3.2 min on 4 vCPUs (Intel Xeon)."]}}